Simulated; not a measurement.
{"formula": "Cs2KMoF6", "space_group": "Fm-3m", "property": "phonon spectrum", "method": {"name": "harmonic phonons by finite displacements in r²SCAN+U", "program": "The DFT code for the forces and phonopy 4.13 for the interpolation, with our own scripts for the force constants and sums", "known_error": "In our tests of r²SCAN on magnetic insulators, mostly with a U, the highest optical frequency at Γ, without any longitudinal shift, was typically 1% from the measured one and at worst 35% (17 crystals), and the entropy, which lacks the spins' part, up to 22% too low (4)."}, "notes": ["The force constants are from frozen waves at 6 distinct wavevectors, on a superlattice that is at least 18 Å across.", "The LO–TO splitting is from Born charges and ε∞ found by perturbation theory with PBEsol+U, on the crystal as relaxed in PBEsol+U, with a U of 4.38 eV on Mo, so the longitudinal modes and the highest frequency are less sure than the rest.", "The sums over the modes are given whether or not the crystal survives to each temperature, and leave out anharmonicity, thermal expansion and the spins' part.", "An instability between the calculated wavevectors could be missed, as could a weak one to a uniform strain.", "The Debye temperature is that of a Debye spectrum with the same mean frequency, and can lie far from the usual one, which rests on the sound waves.", "The dispersion's lines are in the reciprocal axes of the conventional cell, and run from Γ up to the wave that doubles the primitive cell. A point with * is interpolated, which is least sure for the lowest branches, and can make a real mode imaginary. At ζ = 0 the longitudinal modes have their shift for that direction.", "The remaining notes are on the crystal's structure and ground state.", "The gap in r²SCAN+U may be too narrow, but a U on Mo or W can also open a gap in a crystal that is really a metal.", "r²SCAN+U can choose the wrong magnetic order, or give one to a crystal that really has none."], "caution": "The crystal's structure or ground state is in some doubt; see the notes after the results.", "values": {"has_imaginary_modes": false, "highest_frequency_cm-1": 524, "optical_frequencies_at_gamma_cm-1": [40, 40, 40, 58, 58, 58, 70, 70, 70, 159, 159, 159, 164, 164, 164, 165, 165, 165, 225, 225, 225, 443, 443, 459, 459, 459, 524], "frequencies_at_zone_boundary_cm-1": {"X": [46, 47, 47, 47, 57, 57, 59, 59, 74, 74, 76, 88, 151, 151, 158, 158, 160, 166, 168, 168, 194, 228, 228, 253, 442, 459, 459, 470, 472, 520], "L": [49, 49, 51, 51, 53, 57, 60, 63, 63, 85, 85, 109, 155, 157, 157, 159, 166, 166, 167, 167, 202, 214, 214, 235, 445, 445, 457, 457, 514, 522]}, "dispersion_cm-1": {"(ζ, 0, 0)": {"ζ = 0": [0, 0, 0, 40, 40, 40, 58, 58, 58, 70, 70, 93, 159, 159, 159, 164, 164, 165, 165, 165, 193, 225, 225, 228, 443, 443, 459, 459, 513, 524], "ζ = 1/2": [29, 29, 44, 52, 57, 57, 57, 58, 58, 67, 67, 114, 155, 155, 162, 162, 162, 166, 166, 169, 180, 227, 227, 235, 442, 448, 459, 459, 505, 523], "ζ = 1": [46, 47, 47, 47, 57, 57, 59, 59, 74, 74, 76, 88, 151, 151, 158, 158, 160, 166, 168, 168, 194, 228, 228, 253, 442, 459, 459, 470, 472, 520]}, "(ζ, ζ, 0)": {"ζ = 0": [0, 0, 0, 40, 40, 40, 58, 58, 58, 70, 70, 93, 159, 159, 159, 164, 164, 165, 165, 165, 193, 225, 225, 228, 443, 443, 459, 459, 513, 524], "ζ = 1/2": [39, 47, 52, 52, 57, 60, 60, 61, 63, 68, 85, 104, 155, 158, 158, 162, 166, 167, 167, 174, 180, 214, 233, 235, 445, 446, 457, 462, 505, 522], "ζ = 1": [46, 47, 47, 47, 57, 57, 59, 59, 74, 74, 76, 88, 151, 151, 158, 158, 160, 166, 168, 168, 194, 228, 228, 253, 442, 459, 459, 470, 472, 520]}, "(ζ, ζ, ζ)": {"ζ = 0": [0, 0, 0, 40, 40, 40, 58, 58, 58, 70, 70, 93, 159, 159, 159, 164, 164, 165, 165, 165, 193, 225, 225, 228, 443, 443, 459, 459, 513, 524], "ζ = 1/4*": [34, 34, 46, 48, 52, 52, 56, 57, 57, 77, 77, 96, 157, 158, 158, 165, 165, 166, 166, 168, 194, 220, 220, 231, 443, 443, 459, 459, 513, 524], "ζ = 1/2": [49, 49, 51, 51, 53, 57, 60, 63, 63, 85, 85, 109, 155, 157, 157, 159, 166, 166, 167, 167, 202, 214, 214, 235, 445, 445, 457, 457, 514, 522]}}, "density_of_states": {"bin_width_cm-1": 40, "percent_of_modes": [2, 33, 5, 11, 19, 9, 1, 0, 0, 0, 0, 13, 3, 3]}, "mean_frequency_cm-1": 191, "mean_frequency_by_element_cm-1": {"Cs": 56, "K": 166, "Mo": 231, "F": 234}, "debye_temperature_of_the_mean_frequency_K": 367, "widest_gap_cm-1": 189, "branch_groups": [{"branches": 12, "range_cm-1": [0, 114], "kinetic_energy_percent": {"Cs": 50, "F": 38, "Mo": 11}}, {"branches": 9, "range_cm-1": [151, 202], "kinetic_energy_percent": {"F": 72, "K": 26}}, {"branches": 3, "range_cm-1": [214, 253], "kinetic_energy_percent": {"F": 63, "Mo": 26, "K": 11}}, {"branches": 5, "range_cm-1": [442, 514], "kinetic_energy_percent": {"F": 83, "Mo": 17}}, {"branches": 1, "range_cm-1": [520, 524], "kinetic_energy_percent": {"F": 99}}], "zero_point_energy_meV_per_atom": 35.6, "vibrational_free_energy_meV_per_atom": {"50 K": 34, "100 K": 29, "200 K": 6, "298 K": -26, "600 K": -168, "1000 K": -414}, "vibrational_entropy_J_per_K_mol_atoms": {"50 K": 6.3, "100 K": 15.0, "200 K": 27.5, "298 K": 36.1, "600 K": 52.6, "1000 K": 65.1}, "isochoric_heat_capacity_J_per_K_mol_atoms": {"50 K": 9.4, "100 K": 15.4, "200 K": 20.5, "298 K": 22.5, "600 K": 24.3, "1000 K": 24.7}, "isochoric_specific_heat_at_298_K_J_per_g_K": 0.438, "mean_on_site_force_constant_N_per_m": {"Cs": 27, "K": 69, "Mo": 452, "F": 90}, "rms_displacement_along_one_axis_at_298_K_Å": {"Cs": 0.146, "K": 0.109, "Mo": 0.094, "F": 0.183}, "rms_displacement_along_one_axis_at_0_K_Å": {"Cs": 0.049, "K": 0.054, "Mo": 0.038, "F": 0.081}}, "structure": {"cell": {"a": 9.219}, "sites": [["Cs", "8c", 0.25, 0.25, 0.25], ["K", "4a", 0, 0, 0], ["Mo", "4b", 0.5, 0.5, 0.5], ["F", "24e", 0.2758, 0, 0]], "relaxed_in": "r²SCAN+U (U = 2.7 eV on Mo)", "starting_structure": "a calculated one from the Materials Project"}, "ground_state": {"method": "r²SCAN+U", "program": "dft", "energy_above_hull_meV_per_atom": 0, "magnetic_order": "ferromagnetic", "kind_of_order_is_decided_in_this_method": false}, "notes_on_the_results": {"notes": ["The optical frequencies at Γ are without the shift of the longitudinal modes, which takes none above the highest.", "The zone's boundary is listed only where a wave doubles the cell. The softest mode there has 100% of its kinetic energy on Cs, and moves the atoms mostly along the wavevector. Cs moves furthest.", "The forces are those of its calculated ferromagnetic order at 0 K.", "The remaining notes are on the crystal's structure and ground state.", "The magnetic order is undecided, since the lowest states are too close to rank with confidence.", "The gap depends on the order: in r²SCAN+U and on the same k-points, another state, with opposed spins and no net moment, has a gap that is 0.09 eV wider."]}, "run_times": {"this_property": ["r²SCAN+U single point, 5 runs (10 atoms, 4×4×4 k-mesh, spin-polarised): 13 to 33 s each on 4 vCPUs (AMD EPYC), summing to 2.0 min.", "r²SCAN+U single point, 20 runs (spin-polarised): from 15 s (20 atoms, 32 k-points) to 44 s (40 atoms, 16 k-points) on 16 vCPUs (AMD EPYC), summing to 10 min.", "PBEsol+U single point, 2 runs (10 atoms, spin-polarised): 8 s (6×6×6 k-mesh) and 9 s (4×4×4 k-mesh) on 4 vCPUs (AMD EPYC).", "PBEsol+U relaxation (10 atoms, 4×4×4 k-mesh, spin-polarised, 5 steps): 12 s on 4 vCPUs (AMD EPYC).", "PBEsol+U single point with band energies, 2 runs (10 atoms, 6×6×6 k-mesh, spin-polarised): 12 s (bands at 32 k-points) and 13 s (bands at 11 k-points) on 4 vCPUs (AMD EPYC).", "PBEsol+U DFPT permittivity and Born charges with their ground state (10 atoms, 4×4×4 k-mesh, further k-points of its own for the field's response, spin-polarised): 30 s on 4 vCPUs (AMD EPYC).", "phonopy, phonon spectrum and thermal properties from given force constants (10 atoms): 3 s on 4 vCPUs (Intel Xeon).", "phonopy, phonon density of states from given force constants (10 atoms): 2 s on 4 vCPUs (Intel Xeon).", "phonopy, phonon dispersion from given force constants (10 atoms): 2 s on 4 vCPUs (Intel Xeon).", "Together these used 2.9 vCPU-hours."]}}